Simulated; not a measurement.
{"formula": "ErPdSb", "space_group": "F-43m", "property": "the elastic constants, and the bulk, shear and Young's moduli", "method": {"name": "small strains, starting from the crystal as relaxed in vdW-DF-cx", "program": "VASP 6.6.1", "run_in": "vdW-DF-cx", "as_run": ["VASP strained the relaxed crystal, in vdW-DF-cx."], "in_general": "The cell is strained slightly along each independent direction, its atoms are relaxed, and the elastic constants are read from the stresses, in the ground state's own method and magnetic order. The moduli are Hill's means for a dense polycrystal at 0 K. They say how a perfect crystal gives at first, and nothing of when it yields or breaks. Our DFT code, VASP or ABINIT gives the forces and stresses, and our own scripts fit the constants to them. Outside our DFT code they also relax the atoms, and they correct VASP's stress for its cutoff.", "caveats": ["Our PAW files hold the 4f electrons of Er in the core, as those of a trivalent ion, so its 4f moments and levels are left out unless a method treats that shell by name."]}, "notes": ["VASP strained the relaxed crystal, in vdW-DF-cx."], "values": {"bulk_modulus_in_GPa": 103, "shear_modulus_in_GPa": 49, "Young's_modulus_in_GPa": 127}, "structure": {"cell": {"a": 6.477}, "sites": [["Er", "4a", 0, 0, 0], ["Pd", "4c", 0.25, 0.25, 0.25], ["Sb", "4b", 0.5, 0.5, 0.5]], "relaxed_in": "vdW-DF-cx", "starting_structure": "a calculated one from the Materials Project"}, "notes_on_the_results": {"notes": ["Elastic constants in GPa (atoms relaxed under strains of about 1%): C₁₁ = 162, C₁₂ = 73.1, C₄₄ = 52.9.", "A polycrystal, by Hill's mean: bulk modulus 103 GPa, shear modulus 49.3 GPa, Young's modulus 127 GPa, Poisson's ratio 0.29."]}, "run_times": {"this_calculation": ["The learned potential PET-OMat, finite-difference Hessian to precondition DFT's relaxation, 2 runs (3 atoms): 14 to 16 s each on 4 vCPUs (AMD EPYC).", "VASP, vdW-DF-cx relaxation in a fixed cell for the elastic constants, 2 runs (3 atoms, 16×16×16 k-mesh, 2 steps): 3.5 to 3.7 min each on 16 vCPUs (AMD EPYC).", "Together these used 2.0 vCPU-hours."]}}